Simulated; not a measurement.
{"series": "Quadrupole couplings: oxygen vacancies in amorphous InGaZnO₄ of low density (5.53 g/cm³)", "what_changes": "the site", "about": "These values are gathered from the members' own records, and the series may have further members that aren't given here. A pair of members is compared in the methods that have both. The methods disagree on it if two put it in opposite orders, each by more than any stated margin, and it's otherwise too close to tell if one is within that margin. Signs are counted likewise. A percentage is null where the mean size is within the margin. Agreement between methods doesn't show that they're right.", "quantities": [{"quantity": "the size of ⁷¹Ga's C_Q at a metal with a share of the trapped electrons at charge 0, in MHz", "methods_and_checks": ["Plane-wave PAW DFT in VASP 6.6.1, with the potentials In_d, Ga_d_GW, Zn, O and H, at 450 eV, in a periodic amorphous cell of about 72 metal atoms, made self-consistent at the one k-point (¼, ¼, ¼). Each run begins with a rough one in PBEsol, which in a charged cell gives a BRMIX warning, as it starts from neutral atoms. Every run is a single point at a structure that r²SCAN relaxed in our DFT code, in a cell that a learned potential had quenched. A defect's structure is a minimum from a search about one site. It needn't be the lowest there, nor its charge the stable one. The cell has one defect for about 100 O, and a uniform background cancels any charge. Its O are matched to the perfect film's by the least movement, which also names any vacant site, and a distance from the defect is from the nearest of that site and its H. r²SCAN and LAK are meta-GGAs, and HSE06 is a screened hybrid. A quadrupole coupling, as NMR sees it, is C_Q = eQV_zz/h, where V_zz is the largest principal value in size of the electric field gradient at the nucleus, with the atoms at rest and no spin. η is that tensor's asymmetry, from 0 to 1, and near 1 the sign of C_Q means little. Q is 2.85783 for ²H, −25.58 for ¹⁷O, 772 for ¹¹⁵In, 107 for ⁷¹Ga and 122 for ⁶⁷Zn, in mb (Pyykkö, Mol. The cores are frozen, so their polarisation is left out. The atoms described are any H, any hydroxyl's O, the nearest metal to any H on metal and, where electrons are trapped, the nearby metal or pair of metals whose spheres gain most s electrons in r²SCAN. Beside an H, those must also match the metals that hold the electrons in our DFT code. If that leaves no O or no metal, the most changed one is added, which is that within 4 Å whose 1s level the defect moves most, up or down. In, Ga and Zn count as bonded to O within 2.65, 2.35 and 2.5 Å, and to H within 2.45, 2.2 and 2.25, and H to O within 1.3. Against PySCF's r²SCAN with all electrons in 11 small molecules, the gradients at In, Ga and Zn were on average 10 to 12% too small with the usual potentials, and 2 to 4% with semicore ones, which free the next s and p shells. With either they were about 4% too small at O, and 3% too large at H. In four cells of amorphous InGaZnO₄, semicore potentials raised In's by 10%, Ga's by 9% and Zn's by 4%. No value here is corrected for that. In five defects' cells with the usual potentials, a cutoff of 600 eV or four k-points moved an element's in r²SCAN by under 1% on average. No larger cell was tried, and no second code has repeated a film. Against seven measured couplings of Zn, Ga and O in crystalline oxides and hydroxides, r²SCAN's median miss was 20%, which misses our bar of 15%, LAK's 20% and HSE06's 18%. r²SCAN's were 20 to 26% too small at three Ga, 43% at the one Zn, and up to 17% too large at three O. With semicore potentials, which we tried afterwards, its median miss was 18%. We found none at In or H, or in a film."], "members": [{"member": "cell 1, site 110, Ga 33 (3 O)", "note": "Its form leaves a lasting rearrangement of the film.", "r²SCAN": 14.7, "LAK": 13.9}, {"LAK": 16.5}, {"r²SCAN": 20.8, "LAK": 21.3, "HSE06": 21.3}, {"r²SCAN": 3.6, "LAK": 4.1, "HSE06": 3.8}, {"r²SCAN": 16.3, "LAK": 16.8, "HSE06": 16.7}, {"r²SCAN": 9.5, "LAK": 10.2, "HSE06": 9.8}, {"note": "Its form is shallow in r²SCAN, and may ionise in a larger cell.", "r²SCAN": 14.7, "LAK": 15.5, "HSE06": 16.4}, {"member": "cell 3, site 129, Ga 46 (3 O)", "r²SCAN": 10.3, "LAK": 11.2, "HSE06": 11.3}, {"member": "cell 3, site 84, Ga 38 (3 O)", "note": "Its form leaves a lasting rearrangement of the film.", "r²SCAN": 21.7, "LAK": 23.4, "HSE06": 22.4}, {"member": "cell 4, site 130, Ga 30 (3 O)", "r²SCAN": 15.7, "LAK": 16.5, "HSE06": 16.4}, {"member": "cell 4, site 141, Ga 26 (3 O)", "r²SCAN": 21.1, "LAK": 20.7, "HSE06": 21.6}, {"member": "cell 4, site 86, Ga 47 (3 O)", "r²SCAN": 17.4, "LAK": 18.7, "HSE06": 18.7}, {"member": "cell 5, site 99, Ga 27 (3 O)", "r²SCAN": 11.7, "LAK": 12.4, "HSE06": 12.6}, {"r²SCAN": 25.2, "HSE06": 26.5}, {"member": "cell 6, site 78, Ga 27 (3 O)"}, {"member": "cell 7, site 120, Ga 43 (3 O)", "r²SCAN": 15.2, "LAK": 14.7, "HSE06": 15.8}, {"member": "cell 7, site 147, Ga 24 (3 O)", "r²SCAN": 26.9, "LAK": 28.0, "HSE06": 28.5}, {"member": "cell 8, site 142, Ga 34 (3 O)", "r²SCAN": 16.3, "LAK": 16.9}, {"member": "cell 8, site 88, Ga 33 (3 O)", "r²SCAN": 25.2, "LAK": 26.3, "HSE06": 26.6}]}, {"quantity": "the size of ¹¹⁵In's C_Q at a metal with a share of the trapped electrons at charge 0, in MHz", "methods_and_checks": ["Plane-wave PAW DFT in VASP 6.6.1, with the potentials In_d, Ga_d_GW, Zn, O and H, at 450 eV, in a periodic amorphous cell of about 72 metal atoms, made self-consistent at the one k-point (¼, ¼, ¼). Each run begins with a rough one in PBEsol, which in a charged cell gives a BRMIX warning, as it starts from neutral atoms. Every run is a single point at a structure that r²SCAN relaxed in our DFT code, in a cell that a learned potential had quenched. A defect's structure is a minimum from a search about one site. It needn't be the lowest there, nor its charge the stable one. The cell has one defect for about 100 O, and a uniform background cancels any charge. Its O are matched to the perfect film's by the least movement, which also names any vacant site, and a distance from the defect is from the nearest of that site and its H. r²SCAN and LAK are meta-GGAs, and HSE06 is a screened hybrid. A quadrupole coupling, as NMR sees it, is C_Q = eQV_zz/h, where V_zz is the largest principal value in size of the electric field gradient at the nucleus, with the atoms at rest and no spin. η is that tensor's asymmetry, from 0 to 1, and near 1 the sign of C_Q means little. Q is 2.85783 for ²H, −25.58 for ¹⁷O, 772 for ¹¹⁵In, 107 for ⁷¹Ga and 122 for ⁶⁷Zn, in mb (Pyykkö, Mol. The cores are frozen, so their polarisation is left out. The atoms described are any H, any hydroxyl's O, the nearest metal to any H on metal and, where electrons are trapped, the nearby metal or pair of metals whose spheres gain most s electrons in r²SCAN. Beside an H, those must also match the metals that hold the electrons in our DFT code. If that leaves no O or no metal, the most changed one is added, which is that within 4 Å whose 1s level the defect moves most, up or down. In, Ga and Zn count as bonded to O within 2.65, 2.35 and 2.5 Å, and to H within 2.45, 2.2 and 2.25, and H to O within 1.3. Against PySCF's r²SCAN with all electrons in 11 small molecules, the gradients at In, Ga and Zn were on average 10 to 12% too small with the usual potentials, and 2 to 4% with semicore ones, which free the next s and p shells. With either they were about 4% too small at O, and 3% too large at H. In four cells of amorphous InGaZnO₄, semicore potentials raised In's by 10%, Ga's by 9% and Zn's by 4%. No value here is corrected for that. In five defects' cells with the usual potentials, a cutoff of 600 eV or four k-points moved an element's in r²SCAN by under 1% on average. No larger cell was tried, and no second code has repeated a film. Against seven measured couplings of Zn, Ga and O in crystalline oxides and hydroxides, r²SCAN's median miss was 20%, which misses our bar of 15%, LAK's 20% and HSE06's 18%. r²SCAN's were 20 to 26% too small at three Ga, 43% at the one Zn, and up to 17% too large at three O. With semicore potentials, which we tried afterwards, its median miss was 18%. We found none at In or H, or in a film."], "members": [{"member": "cell 1, site 110, In 21 (4 O)", "note": "Its form leaves a lasting rearrangement of the film.", "LAK": 205.0, "HSE06": 213.0}, {"r²SCAN": 223.0, "LAK": 222.0, "HSE06": 239.0}, {"member": "cell 1, site 145, In 3 (3 O)", "r²SCAN": 323.0, "LAK": 327.0, "HSE06": 341.0}, {"member": "cell 1, site 145, In 8 (3 O)", "r²SCAN": 232.0, "LAK": 241.0, "HSE06": 248.0}, {"LAK": 172.0, "HSE06": 174.0}, {"HSE06": 254.0}, {"member": "cell 2, site 81, In 15 (4 O)", "r²SCAN": 281.0, "LAK": 295.0, "HSE06": 298.0}, {"member": "cell 2, site 81, In 6 (4 O)", "LAK": 309.0, "HSE06": 319.0}, {"member": "cell 3, site 84, In 13 (4 O)", "note": "Its form leaves a lasting rearrangement of the film.", "r²SCAN": 219.0, "LAK": 223.0, "HSE06": 232.0}, {"member": "cell 3, site 93, In 8 (4 O)"}, {"member": "cell 5, site 99, In 20 (4 O)", "r²SCAN": 392.0, "HSE06": 418.0}, {"r²SCAN": 314.0, "LAK": 311.0, "HSE06": 329.0}, {"r²SCAN": 222.0, "LAK": 223.0, "HSE06": 235.0}, {"member": "cell 6, site 78, In 20 (5 O)"}, {"member": "cell 7, site 120, In 15 (4 O)", "r²SCAN": 325.0, "LAK": 335.0}, {"member": "cell 7, site 136, In 4 (4 O)", "note": "Its form is shallow in r²SCAN, and may ionise in a larger cell.", "r²SCAN": 267.0, "LAK": 270.0}, {"member": "cell 8, site 85, In 15 (5 O)", "r²SCAN": 121.0, "LAK": 117.0, "HSE06": 128.0}, {"member": "cell 8, site 85, In 21 (3 O)", "r²SCAN": 328.0, "LAK": 336.0}, {"member": "cell 8, site 88, In 9 (4 O)", "r²SCAN": 371.0, "LAK": 370.0, "HSE06": 393.0}]}, {"quantity": "the size of ¹⁷O's C_Q at the most changed O within 4 Å at charge 0, in MHz", "methods_and_checks": ["Plane-wave PAW DFT in VASP 6.6.1, with the potentials In_d, Ga_d_GW, Zn, O and H, at 450 eV, in a periodic amorphous cell of about 72 metal atoms, made self-consistent at the one k-point (¼, ¼, ¼). Each run begins with a rough one in PBEsol, which in a charged cell gives a BRMIX warning, as it starts from neutral atoms. Every run is a single point at a structure that r²SCAN relaxed in our DFT code, in a cell that a learned potential had quenched. A defect's structure is a minimum from a search about one site. It needn't be the lowest there, nor its charge the stable one. The cell has one defect for about 100 O, and a uniform background cancels any charge. Its O are matched to the perfect film's by the least movement, which also names any vacant site, and a distance from the defect is from the nearest of that site and its H. r²SCAN and LAK are meta-GGAs, and HSE06 is a screened hybrid. A quadrupole coupling, as NMR sees it, is C_Q = eQV_zz/h, where V_zz is the largest principal value in size of the electric field gradient at the nucleus, with the atoms at rest and no spin. η is that tensor's asymmetry, from 0 to 1, and near 1 the sign of C_Q means little. Q is 2.85783 for ²H, −25.58 for ¹⁷O, 772 for ¹¹⁵In, 107 for ⁷¹Ga and 122 for ⁶⁷Zn, in mb (Pyykkö, Mol. The cores are frozen, so their polarisation is left out. The atoms described are any H, any hydroxyl's O, the nearest metal to any H on metal and, where electrons are trapped, the nearby metal or pair of metals whose spheres gain most s electrons in r²SCAN. Beside an H, those must also match the metals that hold the electrons in our DFT code. If that leaves no O or no metal, the most changed one is added, which is that within 4 Å whose 1s level the defect moves most, up or down. In, Ga and Zn count as bonded to O within 2.65, 2.35 and 2.5 Å, and to H within 2.45, 2.2 and 2.25, and H to O within 1.3. Against PySCF's r²SCAN with all electrons in 11 small molecules, the gradients at In, Ga and Zn were on average 10 to 12% too small with the usual potentials, and 2 to 4% with semicore ones, which free the next s and p shells. With either they were about 4% too small at O, and 3% too large at H. In four cells of amorphous InGaZnO₄, semicore potentials raised In's by 10%, Ga's by 9% and Zn's by 4%. No value here is corrected for that. In five defects' cells with the usual potentials, a cutoff of 600 eV or four k-points moved an element's in r²SCAN by under 1% on average. No larger cell was tried, and no second code has repeated a film. Against seven measured couplings of Zn, Ga and O in crystalline oxides and hydroxides, r²SCAN's median miss was 20%, which misses our bar of 15%, LAK's 20% and HSE06's 18%. r²SCAN's were 20 to 26% too small at three Ga, 43% at the one Zn, and up to 17% too large at three O. With semicore potentials, which we tried afterwards, its median miss was 18%. We found none at In or H, or in a film."], "members": [{"member": "cell 1, site 110, O 113 (InGaZn)", "note": "Its form leaves a lasting rearrangement of the film.", "r²SCAN": 4.32, "LAK": 4.09, "HSE06": 4.46}, {"r²SCAN": 5.3, "LAK": 4.88, "HSE06": 5.51}, {"member": "cell 1, site 145, O 91 (InGaZn)", "r²SCAN": 4.06, "HSE06": 4.3}, {"r²SCAN": 4.19, "LAK": 3.84, "HSE06": 4.39}, {"r²SCAN": 5.03, "LAK": 4.71, "HSE06": 5.17}, {"r²SCAN": 4.95, "LAK": 4.71, "HSE06": 5.12}, {"r²SCAN": 5.04, "LAK": 4.64, "HSE06": 5.28}, {"member": "cell 2, site 81, O 163 (Ga2Zn)", "r²SCAN": 4.91, "LAK": 4.56, "HSE06": 5.16}, {"note": "Its form is shallow in r²SCAN, and may ionise in a larger cell.", "r²SCAN": 3.79, "LAK": 3.67, "HSE06": 4.08}, {"r²SCAN": 3.25, "LAK": 3.13, "HSE06": 3.42}, {"member": "cell 3, site 84, O 143 (Ga2Zn)", "note": "Its form leaves a lasting rearrangement of the film.", "r²SCAN": 5.61, "LAK": 5.16, "HSE06": 5.84}, {"r²SCAN": 4.38, "LAK": 4.12, "HSE06": 4.5}, {"member": "cell 4, site 130, O 150 (InGa2)", "r²SCAN": 5.21, "LAK": 4.77, "HSE06": 5.51}, {"member": "cell 4, site 141, O 98 (Zn4)", "r²SCAN": 3.2, "LAK": 3.0, "HSE06": 3.31}, {"member": "cell 4, site 86, O 108 (InGa2)", "r²SCAN": 6.2, "LAK": 5.71, "HSE06": 6.45}, {"r²SCAN": 4.7, "LAK": 4.36, "HSE06": 4.88}, {"r²SCAN": 3.67, "LAK": 3.27, "HSE06": 3.94}, {"member": "cell 5, site 99, O 147 (InGa2)", "r²SCAN": 4.82, "HSE06": 5.09}, {"r²SCAN": 4.29, "LAK": 3.81, "HSE06": 4.59}, {"r²SCAN": 5.65, "LAK": 5.32, "HSE06": 5.78}, {"r²SCAN": 2.31, "LAK": 2.1, "HSE06": 2.4}, {"r²SCAN": 5.46, "LAK": 5.0, "HSE06": 5.75}, {"r²SCAN": 4.73, "LAK": 4.4, "HSE06": 4.99}, {"note": "Its form is shallow in r²SCAN, and may ionise in a larger cell.", "r²SCAN": 2.7, "LAK": 2.5, "HSE06": 2.86}, {"member": "cell 7, site 147, O 100 (InGa2)", "r²SCAN": 5.15, "LAK": 4.77, "HSE06": 5.39}, {"r²SCAN": 4.06, "LAK": 3.74, "HSE06": 4.48}, {"r²SCAN": 4.14, "HSE06": 4.41}, {"member": "cell 8, site 142, O 143 (Ga2Zn)", "r²SCAN": 4.6, "LAK": 4.16, "HSE06": 4.81}, {"r²SCAN": 2.08, "LAK": 1.91, "HSE06": 2.16}, {"r²SCAN": 4.76, "LAK": 4.48, "HSE06": 4.94}]}, {"quantity": "the size of ¹⁷O's C_Q at the most changed O within 4 Å at charge +2, in MHz", "methods_and_checks": ["Plane-wave PAW DFT in VASP 6.6.1, with the potentials In_d, Ga_d_GW, Zn, O and H, at 450 eV, in a periodic amorphous cell of about 72 metal atoms, made self-consistent at the one k-point (¼, ¼, ¼). Each run begins with a rough one in PBEsol, which in a charged cell gives a BRMIX warning, as it starts from neutral atoms. Every run is a single point at a structure that r²SCAN relaxed in our DFT code, in a cell that a learned potential had quenched. A defect's structure is a minimum from a search about one site. It needn't be the lowest there, nor its charge the stable one. The cell has one defect for about 100 O, and a uniform background cancels any charge. Its O are matched to the perfect film's by the least movement, which also names any vacant site, and a distance from the defect is from the nearest of that site and its H. r²SCAN and LAK are meta-GGAs, and HSE06 is a screened hybrid. A quadrupole coupling, as NMR sees it, is C_Q = eQV_zz/h, where V_zz is the largest principal value in size of the electric field gradient at the nucleus, with the atoms at rest and no spin. η is that tensor's asymmetry, from 0 to 1, and near 1 the sign of C_Q means little. Q is 2.85783 for ²H, −25.58 for ¹⁷O, 772 for ¹¹⁵In, 107 for ⁷¹Ga and 122 for ⁶⁷Zn, in mb (Pyykkö, Mol. The cores are frozen, so their polarisation is left out. The atoms described are any H, any hydroxyl's O, the nearest metal to any H on metal and, where electrons are trapped, the nearby metal or pair of metals whose spheres gain most s electrons in r²SCAN. Beside an H, those must also match the metals that hold the electrons in our DFT code. If that leaves no O or no metal, the most changed one is added, which is that within 4 Å whose 1s level the defect moves most, up or down. In, Ga and Zn count as bonded to O within 2.65, 2.35 and 2.5 Å, and to H within 2.45, 2.2 and 2.25, and H to O within 1.3. Against PySCF's r²SCAN with all electrons in 11 small molecules, the gradients at In, Ga and Zn were on average 10 to 12% too small with the usual potentials, and 2 to 4% with semicore ones, which free the next s and p shells. With either they were about 4% too small at O, and 3% too large at H. In four cells of amorphous InGaZnO₄, semicore potentials raised In's by 10%, Ga's by 9% and Zn's by 4%. No value here is corrected for that. In five defects' cells with the usual potentials, a cutoff of 600 eV or four k-points moved an element's in r²SCAN by under 1% on average. No larger cell was tried, and no second code has repeated a film. Against seven measured couplings of Zn, Ga and O in crystalline oxides and hydroxides, r²SCAN's median miss was 20%, which misses our bar of 15%, LAK's 20% and HSE06's 18%. r²SCAN's were 20 to 26% too small at three Ga, 43% at the one Zn, and up to 17% too large at three O. With semicore potentials, which we tried afterwards, its median miss was 18%. We found none at In or H, or in a film."], "members": [{"member": "cell 1, site 110, O 143 (GaZn3)", "r²SCAN": 3.01, "LAK": 2.83, "HSE06": 3.15}, {"r²SCAN": 5.73, "LAK": 5.28, "HSE06": 5.95}, {"member": "cell 1, site 145, O 91 (InGaZn)", "note": "Its form lies over another that a wider search found at its site.", "r²SCAN": 5.28, "LAK": 4.82, "HSE06": 5.52}, {"r²SCAN": 5.87, "LAK": 5.55, "HSE06": 6.07}, {"note": "Its form leaves a lasting rearrangement of the film.", "r²SCAN": 5.47, "LAK": 5.21, "HSE06": 5.67}, {"r²SCAN": 4.65, "LAK": 4.22, "HSE06": 4.9}, {"note": "Its form leaves a lasting rearrangement of the film.", "r²SCAN": 2.74, "LAK": 2.56, "HSE06": 2.89}, {"member": "cell 2, site 81, O 123 (In2Zn)", "note": "Its form lies over another that a wider search found at its site.", "r²SCAN": 6.28, "LAK": 5.86, "HSE06": 6.55}, {"member": "cell 3, site 129, O 98 (GaZn3)", "note": "Its form leaves a lasting rearrangement of the film.", "r²SCAN": 1.84, "HSE06": 1.91}, {"member": "cell 3, site 84, O 144 (InGa2)", "note": "Its form leaves a lasting rearrangement of the film.", "r²SCAN": 6.31, "LAK": 5.94, "HSE06": 6.54}, {"note": "Its form leaves a lasting rearrangement of the film."}, {"note": "Its form lies over another that a wider search found at its site.", "r²SCAN": 3.6, "LAK": 3.54, "HSE06": 3.63}, {"r²SCAN": 2.3, "LAK": 2.18, "HSE06": 2.36}, {"member": "cell 4, site 130, O 79 (In3)", "note": "Its form leaves a lasting rearrangement of the film.", "r²SCAN": 3.38, "LAK": 3.1, "HSE06": 3.56}, {"member": "cell 4, site 141, O 115 (In2Ga)", "r²SCAN": 6.04, "LAK": 5.71, "HSE06": 6.27}, {"note": "Its form leaves a lasting rearrangement of the film."}, {"note": "Its form leaves a lasting rearrangement of the film.", "r²SCAN": 6.0, "LAK": 5.47, "HSE06": 6.28}, {"note": "Its form leaves a lasting rearrangement of the film.", "r²SCAN": 4.16, "LAK": 3.95, "HSE06": 4.36}, {"r²SCAN": 3.85, "LAK": 3.6, "HSE06": 3.93}, {"member": "cell 5, site 99, O 124 (In2Ga)", "r²SCAN": 6.96, "LAK": 6.59, "HSE06": 7.17}, {"note": "Its form leaves a lasting rearrangement of the film.", "r²SCAN": 5.66, "LAK": 5.2, "HSE06": 5.97}, {"member": "cell 6, site 78, O 91 (In4)", "r²SCAN": 2.58, "LAK": 2.35, "HSE06": 2.72}, {"r²SCAN": 1.77, "LAK": 1.74, "HSE06": 1.76}, {"r²SCAN": 4.74, "LAK": 4.37, "HSE06": 4.94}, {"member": "cell 7, site 147, O 112 (In2Ga)", "note": "Its form leaves a lasting rearrangement of the film.", "r²SCAN": 4.89, "LAK": 4.45, "HSE06": 5.14}, {"r²SCAN": 5.57, "LAK": 5.15, "HSE06": 5.76}, {"r²SCAN": 3.72, "LAK": 3.36, "HSE06": 3.91}, {"member": "cell 8, site 142, O 100 (InGaZn2)", "r²SCAN": 4.78, "LAK": 4.5, "HSE06": 4.88}, {"member": "cell 8, site 85, O 130 (InGaZn2)", "r²SCAN": 2.69}, {"r²SCAN": 2.25, "LAK": 2.18, "HSE06": 2.31}]}, {"quantity": "the size of ⁶⁷Zn's C_Q at the most changed metal within 4 Å at charge +2, in MHz", "methods_and_checks": ["Plane-wave PAW DFT in VASP 6.6.1, with the potentials In_d, Ga_d_GW, Zn, O and H, at 450 eV, in a periodic amorphous cell of about 72 metal atoms, made self-consistent at the one k-point (¼, ¼, ¼). Each run begins with a rough one in PBEsol, which in a charged cell gives a BRMIX warning, as it starts from neutral atoms. Every run is a single point at a structure that r²SCAN relaxed in our DFT code, in a cell that a learned potential had quenched. A defect's structure is a minimum from a search about one site. It needn't be the lowest there, nor its charge the stable one. The cell has one defect for about 100 O, and a uniform background cancels any charge. Its O are matched to the perfect film's by the least movement, which also names any vacant site, and a distance from the defect is from the nearest of that site and its H. r²SCAN and LAK are meta-GGAs, and HSE06 is a screened hybrid. A quadrupole coupling, as NMR sees it, is C_Q = eQV_zz/h, where V_zz is the largest principal value in size of the electric field gradient at the nucleus, with the atoms at rest and no spin. η is that tensor's asymmetry, from 0 to 1, and near 1 the sign of C_Q means little. Q is 2.85783 for ²H, −25.58 for ¹⁷O, 772 for ¹¹⁵In, 107 for ⁷¹Ga and 122 for ⁶⁷Zn, in mb (Pyykkö, Mol. The cores are frozen, so their polarisation is left out. The atoms described are any H, any hydroxyl's O, the nearest metal to any H on metal and, where electrons are trapped, the nearby metal or pair of metals whose spheres gain most s electrons in r²SCAN. Beside an H, those must also match the metals that hold the electrons in our DFT code. If that leaves no O or no metal, the most changed one is added, which is that within 4 Å whose 1s level the defect moves most, up or down. In, Ga and Zn count as bonded to O within 2.65, 2.35 and 2.5 Å, and to H within 2.45, 2.2 and 2.25, and H to O within 1.3. Against PySCF's r²SCAN with all electrons in 11 small molecules, the gradients at In, Ga and Zn were on average 10 to 12% too small with the usual potentials, and 2 to 4% with semicore ones, which free the next s and p shells. With either they were about 4% too small at O, and 3% too large at H. In four cells of amorphous InGaZnO₄, semicore potentials raised In's by 10%, Ga's by 9% and Zn's by 4%. No value here is corrected for that. In five defects' cells with the usual potentials, a cutoff of 600 eV or four k-points moved an element's in r²SCAN by under 1% on average. No larger cell was tried, and no second code has repeated a film. Against seven measured couplings of Zn, Ga and O in crystalline oxides and hydroxides, r²SCAN's median miss was 20%, which misses our bar of 15%, LAK's 20% and HSE06's 18%. r²SCAN's were 20 to 26% too small at three Ga, 43% at the one Zn, and up to 17% too large at three O. With semicore potentials, which we tried afterwards, its median miss was 18%. We found none at In or H, or in a film."], "members": [{"member": "cell 1, site 110, Zn 53 (4 O)", "r²SCAN": 23.4, "LAK": 23.6, "HSE06": 24.7}, {"r²SCAN": 32.6, "LAK": 33.2, "HSE06": 33.1}, {"member": "cell 3, site 129, Zn 67 (3 O)", "note": "Its form leaves a lasting rearrangement of the film.", "r²SCAN": 51.5, "LAK": 51.4, "HSE06": 54.6}, {"r²SCAN": 25.7, "LAK": 26.0}, {"member": "cell 4, site 130, Zn 70 (3 O)", "note": "Its form leaves a lasting rearrangement of the film.", "r²SCAN": 47.8, "LAK": 48.5, "HSE06": 48.5}, {"member": "cell 7, site 136, Zn 57 (3 O)", "r²SCAN": 43.4, "LAK": 43.9, "HSE06": 44.2}, {"member": "cell 7, site 147, Zn 68 (3 O)", "note": "Its form leaves a lasting rearrangement of the film.", "r²SCAN": 44.4, "LAK": 44.8, "HSE06": 45.4}, {"member": "cell 8, site 142, Zn 51 (3 O)", "r²SCAN": 49.7, "LAK": 50.1, "HSE06": 51.1}, {"member": "cell 8, site 85, Zn 57 (3 O)", "r²SCAN": 53.8, "LAK": 54.9, "HSE06": 54.3}]}, {"quantity": "the size of ⁷¹Ga's C_Q at the most changed metal within 4 Å at charge +2, in MHz", "methods_and_checks": ["Plane-wave PAW DFT in VASP 6.6.1, with the potentials In_d, Ga_d_GW, Zn, O and H, at 450 eV, in a periodic amorphous cell of about 72 metal atoms, made self-consistent at the one k-point (¼, ¼, ¼). Each run begins with a rough one in PBEsol, which in a charged cell gives a BRMIX warning, as it starts from neutral atoms. Every run is a single point at a structure that r²SCAN relaxed in our DFT code, in a cell that a learned potential had quenched. A defect's structure is a minimum from a search about one site. It needn't be the lowest there, nor its charge the stable one. The cell has one defect for about 100 O, and a uniform background cancels any charge. Its O are matched to the perfect film's by the least movement, which also names any vacant site, and a distance from the defect is from the nearest of that site and its H. r²SCAN and LAK are meta-GGAs, and HSE06 is a screened hybrid. A quadrupole coupling, as NMR sees it, is C_Q = eQV_zz/h, where V_zz is the largest principal value in size of the electric field gradient at the nucleus, with the atoms at rest and no spin. η is that tensor's asymmetry, from 0 to 1, and near 1 the sign of C_Q means little. Q is 2.85783 for ²H, −25.58 for ¹⁷O, 772 for ¹¹⁵In, 107 for ⁷¹Ga and 122 for ⁶⁷Zn, in mb (Pyykkö, Mol. The cores are frozen, so their polarisation is left out. The atoms described are any H, any hydroxyl's O, the nearest metal to any H on metal and, where electrons are trapped, the nearby metal or pair of metals whose spheres gain most s electrons in r²SCAN. Beside an H, those must also match the metals that hold the electrons in our DFT code. If that leaves no O or no metal, the most changed one is added, which is that within 4 Å whose 1s level the defect moves most, up or down. In, Ga and Zn count as bonded to O within 2.65, 2.35 and 2.5 Å, and to H within 2.45, 2.2 and 2.25, and H to O within 1.3. Against PySCF's r²SCAN with all electrons in 11 small molecules, the gradients at In, Ga and Zn were on average 10 to 12% too small with the usual potentials, and 2 to 4% with semicore ones, which free the next s and p shells. With either they were about 4% too small at O, and 3% too large at H. In four cells of amorphous InGaZnO₄, semicore potentials raised In's by 10%, Ga's by 9% and Zn's by 4%. No value here is corrected for that. In five defects' cells with the usual potentials, a cutoff of 600 eV or four k-points moved an element's in r²SCAN by under 1% on average. No larger cell was tried, and no second code has repeated a film. Against seven measured couplings of Zn, Ga and O in crystalline oxides and hydroxides, r²SCAN's median miss was 20%, which misses our bar of 15%, LAK's 20% and HSE06's 18%. r²SCAN's were 20 to 26% too small at three Ga, 43% at the one Zn, and up to 17% too large at three O. With semicore potentials, which we tried afterwards, its median miss was 18%. We found none at In or H, or in a film."], "members": [{"LAK": 20.1, "HSE06": 20.9}, {"note": "Its form leaves a lasting rearrangement of the film.", "r²SCAN": 64.4, "LAK": 64.5, "HSE06": 66.7}, {"note": "Its form lies over another that a wider search found at its site.", "r²SCAN": 22.5, "LAK": 22.6, "HSE06": 23.4}, {"note": "Its form leaves a lasting rearrangement of the film.", "r²SCAN": 27.8, "LAK": 27.7, "HSE06": 28.9}, {"r²SCAN": 33.7, "LAK": 33.5}, {"member": "cell 5, site 99, Ga 28 (3 O)", "r²SCAN": 63.4, "LAK": 63.4, "HSE06": 66.1}, {"member": "cell 7, site 120, Ga 28 (4 O)", "r²SCAN": 23.2, "LAK": 23.2, "HSE06": 24.1}, {"LAK": 9.8, "HSE06": 10.1}, {"member": "cell 8, site 88, Ga 33 (4 O)", "r²SCAN": 42.5, "LAK": 42.8, "HSE06": 44.1}]}, {"quantity": "the size of ¹¹⁵In's C_Q at the most changed metal within 4 Å at charge +2, in MHz", "methods_and_checks": ["Plane-wave PAW DFT in VASP 6.6.1, with the potentials In_d, Ga_d_GW, Zn, O and H, at 450 eV, in a periodic amorphous cell of about 72 metal atoms, made self-consistent at the one k-point (¼, ¼, ¼). Each run begins with a rough one in PBEsol, which in a charged cell gives a BRMIX warning, as it starts from neutral atoms. Every run is a single point at a structure that r²SCAN relaxed in our DFT code, in a cell that a learned potential had quenched. A defect's structure is a minimum from a search about one site. It needn't be the lowest there, nor its charge the stable one. The cell has one defect for about 100 O, and a uniform background cancels any charge. Its O are matched to the perfect film's by the least movement, which also names any vacant site, and a distance from the defect is from the nearest of that site and its H. r²SCAN and LAK are meta-GGAs, and HSE06 is a screened hybrid. A quadrupole coupling, as NMR sees it, is C_Q = eQV_zz/h, where V_zz is the largest principal value in size of the electric field gradient at the nucleus, with the atoms at rest and no spin. η is that tensor's asymmetry, from 0 to 1, and near 1 the sign of C_Q means little. Q is 2.85783 for ²H, −25.58 for ¹⁷O, 772 for ¹¹⁵In, 107 for ⁷¹Ga and 122 for ⁶⁷Zn, in mb (Pyykkö, Mol. The cores are frozen, so their polarisation is left out. The atoms described are any H, any hydroxyl's O, the nearest metal to any H on metal and, where electrons are trapped, the nearby metal or pair of metals whose spheres gain most s electrons in r²SCAN. Beside an H, those must also match the metals that hold the electrons in our DFT code. If that leaves no O or no metal, the most changed one is added, which is that within 4 Å whose 1s level the defect moves most, up or down. In, Ga and Zn count as bonded to O within 2.65, 2.35 and 2.5 Å, and to H within 2.45, 2.2 and 2.25, and H to O within 1.3. Against PySCF's r²SCAN with all electrons in 11 small molecules, the gradients at In, Ga and Zn were on average 10 to 12% too small with the usual potentials, and 2 to 4% with semicore ones, which free the next s and p shells. With either they were about 4% too small at O, and 3% too large at H. In four cells of amorphous InGaZnO₄, semicore potentials raised In's by 10%, Ga's by 9% and Zn's by 4%. No value here is corrected for that. In five defects' cells with the usual potentials, a cutoff of 600 eV or four k-points moved an element's in r²SCAN by under 1% on average. No larger cell was tried, and no second code has repeated a film. Against seven measured couplings of Zn, Ga and O in crystalline oxides and hydroxides, r²SCAN's median miss was 20%, which misses our bar of 15%, LAK's 20% and HSE06's 18%. r²SCAN's were 20 to 26% too small at three Ga, 43% at the one Zn, and up to 17% too large at three O. With semicore potentials, which we tried afterwards, its median miss was 18%. We found none at In or H, or in a film."], "members": [{"member": "cell 1, site 145, In 3 (4 O)", "note": "Its form lies over another that a wider search found at its site.", "r²SCAN": 199.0, "HSE06": 214.0}, {"LAK": 284.0, "HSE06": 303.0}, {"note": "Its form leaves a lasting rearrangement of the film.", "r²SCAN": 232.0, "LAK": 231.0, "HSE06": 245.0}, {"member": "cell 2, site 81, In 15 (4 O)", "note": "Its form lies over another that a wider search found at its site.", "r²SCAN": 315.0, "LAK": 311.0, "HSE06": 340.0}, {"member": "cell 3, site 84, In 1 (4 O)", "note": "Its form leaves a lasting rearrangement of the film.", "r²SCAN": 237.0, "LAK": 232.0, "HSE06": 250.0}, {"member": "cell 3, site 93, In 21 (5 O)", "note": "Its form leaves a lasting rearrangement of the film."}, {"member": "cell 4, site 141, In 7 (4 O)", "r²SCAN": 332.0, "LAK": 327.0, "HSE06": 351.0}, {"member": "cell 4, site 86, In 16 (4 O)", "note": "Its form leaves a lasting rearrangement of the film."}, {"note": "Its form leaves a lasting rearrangement of the film.", "r²SCAN": 453.0, "LAK": 446.0, "HSE06": 474.0}, {"note": "Its form leaves a lasting rearrangement of the film.", "r²SCAN": 344.0, "LAK": 341.0, "HSE06": 367.0}, {"member": "cell 6, site 78, In 20 (5 O)", "LAK": 264.0, "HSE06": 285.0}, {"LAK": 395.0, "HSE06": 426.0}]}, {"quantity": "the size of ⁶⁷Zn's C_Q at a metal with a share of the trapped electrons at charge 0, in MHz", "methods_and_checks": ["Plane-wave PAW DFT in VASP 6.6.1, with the potentials In_d, Ga_d_GW, Zn, O and H, at 450 eV, in a periodic amorphous cell of about 72 metal atoms, made self-consistent at the one k-point (¼, ¼, ¼). Each run begins with a rough one in PBEsol, which in a charged cell gives a BRMIX warning, as it starts from neutral atoms. Every run is a single point at a structure that r²SCAN relaxed in our DFT code, in a cell that a learned potential had quenched. A defect's structure is a minimum from a search about one site. It needn't be the lowest there, nor its charge the stable one. The cell has one defect for about 100 O, and a uniform background cancels any charge. Its O are matched to the perfect film's by the least movement, which also names any vacant site, and a distance from the defect is from the nearest of that site and its H. r²SCAN and LAK are meta-GGAs, and HSE06 is a screened hybrid. A quadrupole coupling, as NMR sees it, is C_Q = eQV_zz/h, where V_zz is the largest principal value in size of the electric field gradient at the nucleus, with the atoms at rest and no spin. η is that tensor's asymmetry, from 0 to 1, and near 1 the sign of C_Q means little. Q is 2.85783 for ²H, −25.58 for ¹⁷O, 772 for ¹¹⁵In, 107 for ⁷¹Ga and 122 for ⁶⁷Zn, in mb (Pyykkö, Mol. The cores are frozen, so their polarisation is left out. The atoms described are any H, any hydroxyl's O, the nearest metal to any H on metal and, where electrons are trapped, the nearby metal or pair of metals whose spheres gain most s electrons in r²SCAN. Beside an H, those must also match the metals that hold the electrons in our DFT code. If that leaves no O or no metal, the most changed one is added, which is that within 4 Å whose 1s level the defect moves most, up or down. In, Ga and Zn count as bonded to O within 2.65, 2.35 and 2.5 Å, and to H within 2.45, 2.2 and 2.25, and H to O within 1.3. Against PySCF's r²SCAN with all electrons in 11 small molecules, the gradients at In, Ga and Zn were on average 10 to 12% too small with the usual potentials, and 2 to 4% with semicore ones, which free the next s and p shells. With either they were about 4% too small at O, and 3% too large at H. In four cells of amorphous InGaZnO₄, semicore potentials raised In's by 10%, Ga's by 9% and Zn's by 4%. No value here is corrected for that. In five defects' cells with the usual potentials, a cutoff of 600 eV or four k-points moved an element's in r²SCAN by under 1% on average. No larger cell was tried, and no second code has repeated a film. Against seven measured couplings of Zn, Ga and O in crystalline oxides and hydroxides, r²SCAN's median miss was 20%, which misses our bar of 15%, LAK's 20% and HSE06's 18%. r²SCAN's were 20 to 26% too small at three Ga, 43% at the one Zn, and up to 17% too large at three O. With semicore potentials, which we tried afterwards, its median miss was 18%. We found none at In or H, or in a film."], "members": [{"r²SCAN": 43.2, "LAK": 43.5, "HSE06": 45.7}, {"r²SCAN": 33.9, "HSE06": 34.9}, {"note": "Its form is shallow in r²SCAN, and may ionise in a larger cell.", "r²SCAN": 42.2, "LAK": 42.9, "HSE06": 43.4}, {"member": "cell 3, site 129, Zn 58 (2 O)", "r²SCAN": 47.6, "LAK": 48.0, "HSE06": 48.3}, {"r²SCAN": 13.1, "LAK": 13.5, "HSE06": 13.9}, {"member": "cell 4, site 130, Zn 70 (3 O)", "r²SCAN": 18.3, "LAK": 18.9, "HSE06": 19.2}, {"member": "cell 4, site 141, Zn 52 (2 O)", "r²SCAN": 45.9, "LAK": 46.9, "HSE06": 46.8}, {"r²SCAN": 38.0, "LAK": 39.0, "HSE06": 39.4}, {"r²SCAN": 16.3, "LAK": 17.1, "HSE06": 17.5}, {"r²SCAN": 7.3, "LAK": 7.9, "HSE06": 8.1}, {"member": "cell 7, site 147, Zn 68 (3 O)", "r²SCAN": 32.3, "LAK": 32.9, "HSE06": 34.2}]}]}